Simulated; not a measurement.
{"film": "amorphous In–Zn oxide (In:Zn = 1:2)", "defect": "an oxygen vacancy", "method": "Plane-wave PAW DFT in VASP 6.6.1, with the potentials In_d, Ga_d_GW, Zn, O and H, at 450 eV, in a periodic amorphous cell of about 72 metal atoms, made self-consistent at the one k-point (¼, ¼, ¼). Each run begins with a rough one in PBEsol, which in a charged cell gives a BRMIX warning, as it starts from neutral atoms. Every run is a single point at a structure that r²SCAN relaxed in our DFT code, in a cell that a learned potential had quenched. A defect's structure is a minimum from a search about one site. It needn't be the lowest there, nor its charge the stable one. The cell has one defect for about 100 O, and a uniform background cancels any charge. Its O are matched to the perfect film's by the least movement, which also names any vacant site, and a distance from the defect is from the nearest of that site and its H. r²SCAN and LAK are meta-GGAs, and HSE06 is a screened hybrid. A quadrupole coupling, as NMR sees it, is C_Q = eQV_zz/h, where V_zz is the largest principal value in size of the electric field gradient at the nucleus, with the atoms at rest and no spin. η is that tensor's asymmetry, from 0 to 1, and near 1 the sign of C_Q means little. Q is 2.85783 for ²H, −25.58 for ¹⁷O, 772 for ¹¹⁵In, 107 for ⁷¹Ga and 122 for ⁶⁷Zn, in mb (Pyykkö, Mol. Phys. 116, 1328, 2018), the last good to 8%. The cores are frozen, so their polarisation is left out. The atoms described are any H, any hydroxyl's O, the nearest metal to any H on metal and, where electrons are trapped, the nearby metal or pair of metals whose spheres gain most s electrons in r²SCAN. Beside an H, those must also match the metals that hold the electrons in our DFT code. If that leaves no O or no metal, the most changed one is added, which is that within 4 Å whose 1s level the defect moves most, up or down. In, Ga and Zn count as bonded to O within 2.65, 2.35 and 2.5 Å, and to H within 2.45, 2.2 and 2.25, and H to O within 1.3.", "film's_making": "The film is modelled by 7 cubic, periodic and stoichiometric cells of 156 atoms, with no surface and no hydrogen of their own. A learned potential cooled each from a melt, at 10 K/ps from 1,900 to 700 K, at no pressure. 1 more of this film's cells was dropped for beginning to crystallise. r²SCAN relaxed the cells to zero pressure, though a cube keeps a shear stress of about 1 GPa, and aged them: it put a vacancy (neutral, and +2) or a proton at each O, or a hydride beside each metal atom, relaxed, undid that and relaxed again, and kept any form that was over 0.04 eV lower with no O–O or metal–metal bond. A wider search can still find lower ones. A sputtered or ALD film isn't made so, and its structure may differ.", "known_errors": "Against PySCF's r²SCAN with all electrons in 11 small molecules, the gradients at In, Ga and Zn were on average 10 to 12% too small with the usual potentials, and 2 to 4% with semicore ones, which free the next s and p shells. With either they were about 4% too small at O, and 3% too large at H. In four cells of amorphous InGaZnO₄, semicore potentials raised In's by 10%, Ga's by 9% and Zn's by 4%. No value here is corrected for that. In five defects' cells with the usual potentials, a cutoff of 600 eV or four k-points moved an element's in r²SCAN by under 1% on average. No larger cell was tried, and no second code has repeated a film.", "lab_check": "Against seven measured couplings of Zn, Ga and O in crystalline oxides and hydroxides, r²SCAN's median miss was 20%, which misses our bar of 15%, LAK's 20% and HSE06's 18%. r²SCAN's were 20 to 26% too small at three Ga, 43% at the one Zn, and up to 17% too large at three O. With semicore potentials, which we tried afterwards, its median miss was 18%. We found none at In or H, or in a film.", "series": "Quadrupole couplings: oxygen vacancies in amorphous In–Zn oxide (In:Zn = 1:2)", "cell": {"name": "cell 1, site 98", "atoms_with_no_defect": "In24 Zn48 O84", "side_Å": 12.46, "film's_density_g/cm³": 6.17}, "charge": "+2", "metals_about_the_vacant_site_in_the_perfect_film": "In4", "atoms_within_4_Å_of_the_defect_or_described_below,_by_their_numbers_in_this_cell,_xyz_in_Å": "the vacant site: 0.00 0.00 0.00; O 107: -1.12 -1.50 -0.07; In 9: 0.85 -1.93 0.40; In 0: -2.08 0.32 0.46; O 116: 1.78 1.36 -0.36; In 13: 0.84 0.23 -2.23; O 90: 2.00 -1.12 -1.17; O 150: -1.48 2.09 -0.46; O 145: 1.97 -0.77 1.65; In 6: 1.72 1.41 1.76; O 148: -1.18 -0.14 -2.76; Zn 36: 0.64 2.88 -0.62; Zn 53: -1.29 -1.99 -2.04; O 117: -2.07 -0.31 2.51; O 93: 0.36 2.23 -2.56; O 74: 0.42 3.03 1.58; Zn 51: 3.41 0.19 -0.55; In 15: -1.77 2.15 -2.58; O 82: 0.44 -2.83 -2.51; O 119: 0.92 0.86 3.66; O 140: -3.91 -0.43 0.04", "about_this_form": ["The film doesn't go back once this defect is undone, so its changes include a lasting rearrangement."], "nuclei": [{"nucleus": "¹⁷O of atom 107", "is": "the most changed O within 4 Å", "neighbours_(and_how_many_O_each_metal_has)": "Zn at 2.04 Å (4 O), In at 2.06 Å (4 O), In at 2.13 Å (4 O)", "from_the_defect_Å": 1.87, "in_the_perfect_film": "Zn at 2.04 Å (4 O), In at 2.12 Å (5 O), In at 2.16 Å (6 O), In at 2.25 Å (6 O)", "moved_from_there_Å": 1.45, "in_the_perfect_film_in_r²SCAN": {"C_Q_MHz": -2.61, "η": 0.34}, "C_Q_MHz": {"r²SCAN": 3.08, "LAK": 2.86, "HSE06": 3.27}, "η": {"r²SCAN": 0.59, "LAK": 0.52, "HSE06": 0.65}}, {"nucleus": "¹¹⁵In of atom 0", "is": "the most changed metal within 4 Å", "neighbours": "O at 2.03, 2.08, 2.13 and 2.14 Å; nearest metal Zn at 2.94 Å", "from_the_defect_Å": 2.15, "in_the_perfect_film": "O at 2.04, 2.11, 2.12, 2.20 and 2.26 Å; nearest metal Zn at 2.84 Å", "moved_from_there_Å": 0.36, "in_the_perfect_film_in_r²SCAN": {"C_Q_MHz": -237, "η": 0.7}, "C_Q_MHz": {"r²SCAN": -193, "LAK": -192, "HSE06": -206}, "η": {"r²SCAN": 0.89, "LAK": 0.9, "HSE06": 0.86}}], "other_atoms_within_4_Å": {"columns": "the atom (and its neighbours), its distance from the defect in Å, C_Q in MHz in the perfect film in r²SCAN, the same here in r²SCAN, LAK and HSE06, and η here in r²SCAN", "rows": ["In 9 (4 O, was 5 O) 2.15 257 220 218 233 0.69", "O 116 (In2Zn2, was InZn3) 2.27 2.79 3.04 2.77 3.23 0.23", "In 13 (5 O, was 6 O) 2.39 -302 -281 -279 -296 0.62", "O 90 (In2Zn2) 2.57 2.37 3.65 3.55 3.81 0.40", "O 150 (In2Zn2) 2.60 1.26 -3.51 -3.37 -3.70 0.63", "O 145 (In3Zn) 2.68 2.17 -3.05 2.93 -3.21 0.99", "In 6 (5 O, was 6 O) 2.84 269 169 166 181 0.37", "O 148 (In2Zn2) 3.01 2.93 2.07 1.92 2.20 0.76", "Zn 36 (5 O) 3.01 12.6 23.1 23.6 -23.9 0.99", "Zn 53 (4 O) 3.13 11.7 -12.2 -12.5 -12.8 0.98", "O 117 (In3Zn) 3.27 2.49 2.60 2.45 2.78 0.70", "O 93 (In2Zn2) 3.41 1.93 2.26 2.19 2.32 0.39", "O 74 (InZn3) 3.44 4.52 3.38 3.03 3.67 0.42", "Zn 51 (4 O) 3.46 -18.1 18.6 19.0 18.9 0.94", "In 15 (6 O) 3.80 313 234 232 246 0.33", "O 82 (Zn4, was In2Zn3) 3.81 -2.65 -2.52 -2.43 -2.58 0.92", "O 119 (In3, was In3Zn) 3.87 2.38 3.44 3.13 3.66 0.60", "O 140 (In2Zn) 3.94 4.59 4.68 4.27 4.95 0.37"]}, "run_times": ["r²SCAN ground state, with core levels and field gradients, in VASP, 2 runs (155 to 156 atoms): 585 to 695 s each on 16 vCPUs (AMD EPYC).", "LAK ground state, with core levels and field gradients, in VASP (155 atoms): 968 s on 16 vCPUs (AMD EPYC).", "HSE06 ground state, with core levels and field gradients, in VASP (155 atoms): 2,685 s on 16 vCPUs (AMD EPYC)."]}